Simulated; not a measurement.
{"formula": "Tl3Y2PuS6", "space_group": "C2/m", "property": "Bader charges", "method": {"name": "r²SCAN+rVV10, with Bader's analysis of the density", "program": "our DFT code", "known_error": "In our tests on over 100 crystals, our DFT code's and VASP's mean charges of an element differed by 0.01 e in the median, and by about 0.3 e at most, in perchlorates, where our DFT code's match a calculation with all the electrons."}, "notes": ["A Bader charge is not an oxidation state: in a salt it's usually smaller, and in an alloy it also counts how the atoms share the space.", "Our own script averages the atoms' charges, and gives any maximum of the density on a bond between two like atoms of a non-metal or metalloid to those atoms.", "The values leave out spin–orbit coupling.", "The remaining notes are on the crystal's structure and ground state.", "A partly filled 5f shell has several states in r²SCAN, and a calculation can end in one that is up to 0.1 eV per atom above the lowest, with another gap and another ranking of the magnetic orders.", "r²SCAN puts the filled 5f levels of plutonium too high and the empty ones too low, so the real gap may be much wider than r²SCAN's.", "With spin–orbit coupling a gap in r²SCAN+rVV10 is usually too narrow, so it needn't be nearer the real one than the gap without.", "r²SCAN+rVV10 can choose the wrong magnetic order, or give one to a crystal that really has none."], "caution": "The crystal's structure or ground state is in some doubt; see the notes after the results.", "values": {"mean_charges_e": {"Tl": 0.61, "Y": 2.01, "Pu": 1.81, "S": -1.28}, "mean_basin_volumes_Å3": {"Tl": 29.7, "Y": 14.5, "Pu": 20.4, "S": 29.2}}, "structure": {"cell": {"a": 6.987, "b": 12.095, "c": 7.78, "beta": 107.38}, "sites": [["Tl", "2a", 0, 0, 0], ["Tl", "4g", 0, 0.3341, 0], ["Y", "4h", 0, 0.1667, 0.5], ["Pu", "2d", 0, 0.5, 0.5], ["S", "4i", 0.2284, 0, 0.7], ["S", "8j", 0.2363, 0.3308, 0.7012]], "relaxed_in": "r²SCAN+rVV10", "starting_structure": "a calculated one from the Alexandria database"}, "ground_state": {"method": "r²SCAN+rVV10", "program": "our DFT code", "energy_above_hull_meV_per_atom": 0, "magnetic_order": "antiferromagnetic"}, "notes_on_the_results": {"notes": ["The remaining notes are on the crystal's structure and ground state.", "The ground state's moments on plutonium are the spins alone, without the orbital moments that spin–orbit coupling brings. The real moments on plutonium, and their order, may be quite different, or they may vanish.", "In its magnetic order, a distortion strains the crystal by up to 0.2% and shifts atoms by up to 0.02 Å, which is averaged out in the structure that is given."]}, "run_times": {"this_property": ["Our DFT code, r²SCAN+rVV10 single point with Bader charges (24 atoms, 90 k-points, spin-polarised): 4.4 min on 16 vCPUs (Intel Xeon)."]}}